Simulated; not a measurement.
{"formula": "SrCa4O5", "space_group": "C2/m", "property": "point defect", "of": {"defect": "interstitial O"}, "method": {"name": "HSE06 supercell at one k-point, with the atoms held where r²SCAN left them after a search in PBEsol, and corrected for its size", "program": "VASP 6.6.1, with our DFT code for the band gap and the permittivities, and pydefect 0.10.1 for the correction"}, "notes": ["Charges from +2 to −2 were calculated, in a supercell of 80 atoms whose images lie 10.9 Å apart. There, at one mean-value k-point, away from Γ, VASP relaxed 16 defect structures with PBEsol, and then, with r²SCAN, the best at each charge that the defect held. A relaxation stops, often at its first step in the second functional, once it is predicted to gain under 4 meV more in the first or 8 meV in the second, and that gain is counted. One that runs out of steps may have up to 50 meV left. The size correction (after Kumagai and Oba) uses a static permittivity of 15.0 to 16.1 by axis.", "Only its likeliest places were calculated, so a lower one may have been missed. Only the nearest neighbours are listed, so longer bonds may be left out.", "The remaining notes are on the crystal's structure and ground state.", "The gap in r²SCAN is typically 20 to 30% too narrow, by our tests."], "caution": "Some of these results are doubtful; see the notes after them.", "values": {"host_band_gap_eV": 5.16, "stable_charges": [0, -2], "transition_levels": [{"charges": "0/-2", "above_valence_band_eV": 3.32, "below_conduction_band_eV": 1.84}]}, "structure": {"cell": {"a": 11.429, "b": 3.44, "c": 8.452, "beta": 119.49}, "sites": [["Sr", "2a", 0, 0, 0], ["Ca", "4i", 0.1979, 0, 0.7962], ["Ca", "4i", 0.399, 0, 0.5952], ["O", "2c", 0, 0, 0.5], ["O", "4i", 0.2039, 0, 0.3082], ["O", "4i", 0.3951, 0, 0.1074]], "relaxed_in": "r²SCAN", "starting_structure": "a calculated one from the Alexandria database"}, "ground_state": {"method": "r²SCAN", "program": "our DFT code", "energy_above_hull_meV_per_atom": 20, "magnetic_order": "none"}, "notes_on_the_results": {"notes": ["VASP then ran HSE06 on four of the defect's structures and on the perfect cell, with the atoms held. Those are the states that were stable in r²SCAN or might become so, and the hybrid hasn't tested any other charge. The valence-band top is the perfect cell's highest level, moved by r²SCAN's step from its k-point to the true top, and the gap of 5.2 eV is HSE06's by our DFT code.", "As the Fermi level rises through the gap, the defect's charge goes from 0 to −2. (0/−2) lies 3.32 eV above the valence-band top and 1.84 eV below the conduction-band bottom. It takes more than one electron at once (negative U), and there the charge −1 lies 0.32 eV higher. No positive state was found to be stable in the gap (though the crossing (+1/0) lies only 0.01 eV inside the valence band).", "Counting from the valence-band top, the study from r²SCAN's energies, in the same gap, has (+1/0) at 0.38 eV; (0/−2) at 3.20 eV.", "At a charge of −2, it has 2 Ca at 2.06 Å and 2 Sr at 2.22 Å. At a charge of 0, it has 1 O at 1.47 Å, and one O atom has moved 0.7 Å away from it.", "At a charge of +1, HSE06 leaves a force of 2.7 eV/Å, net of any in the perfect cell, on an atom of a localised state that misses being stable by 0.01 eV, so that state might gain up to some tenths of an eV by relaxing.", "HSE06 often makes so wide a gap too narrow, by a few tenths of an eV or, in the widest, by over 2 eV, so levels may lie further from one edge or both than is given, and one just inside the true gap may be missed."], "on_the_method": {"known_error": "This sort of defect wasn't checked systematically, but donors' levels deeper than 0.1 eV were 0.3 eV from measured ones on average, and anion vacancies' 0.5 eV."}}, "run_times": {"this_property": ["Our DFT code, r²SCAN single point (10 atoms, 81 k-points): 8 s on 4 vCPUs (AMD EPYC).", "Our DFT code, HSE06 single point (10 atoms, 36 k-points): 27 s on 16 vCPUs (AMD EPYC).", "Our DFT code, r²SCAN single point with band energies (10 atoms, 144 k-points, bands at 4 k-points): 10 s on 4 vCPUs (AMD EPYC).", "Our DFT code, r²SCAN DFPT Γ-point phonons, permittivity and Born charges with their ground state (10 atoms, 81 k-points, further k-points of its own for the field's response): 19 s on 16 vCPUs (AMD EPYC).", "pydefect, finite-size charge corrections, 18 runs: 2 to 3 s each on 4 vCPUs, summing to 39 s.", "Its runs, timed or not, include those on the perfect crystal, and the semilocal search for the defect's structures."]}}